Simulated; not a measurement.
{"formula": "GdY3Fe4O12", "space_group": "Pm", "property": "magnetic ground state among collinear orders", "method": {"name": "r²SCAN+U (U = 2.5 eV on Fe)", "program": "dft", "known_error": "On oxides and halides with a U in our tests, it told rightly whether a magnet has a net moment or is an antiferromagnet in 158 of 184, missed measured ordered moments by 0.3 μB on average, and gave an order to 10 of 11 that really have none. Its competing phases and elements may have used any of our builds. Put on one zero, their energies agreed within 0.13 meV per atom in nine of ten, but about one magnetic run in fifty ended in another state."}, "notes": ["The moments are spins alone, and a site's is that within a sphere whose radius is about 0.4 of its atom's shortest bond.", "A label such as Fe1 counts that element's sites, in the structure's order.", "In our tests on oxides, the gap in r²SCAN with a U missed measured ones by 0.5 eV on average, and was about as often too wide as too narrow."], "caution": "Some of these results are doubtful; see the notes after them.", "values": {"magnetic_order": "ferrimagnetic", "kind_of_order_is_decided_in_this_method": false, "net_moment_μB_per_formula_unit": 7.0, "magnetisation_T": 0.36, "site_moments_μB": {"Gd": 6.85, "Fe1": [3.93, -3.93], "Fe2": [3.94, -3.94]}, "list_of_orders": [{"order": "the ground state's order (spins opposed in all of the Fe1–Fe1 pairs at 3.81 Å, all of the Fe2–Fe2 pairs at 3.82 Å, all at 3.85 Å, all of the Fe1–Fe2 pairs at 3.87 Å and half of the Fe2–Gd pairs at 3.10 Å)", "energy_meV_per_magnetic_atom": -164}, {"order": "spins opposed in all of the Fe1–Fe1 pairs at 3.81 Å, all of the Fe2–Fe2 pairs at 3.82 Å, none at 3.85 Å, all of the Fe1–Fe2 pairs at 3.87 Å and all of the Fe2–Gd pairs at 3.10 Å", "energy_meV_per_magnetic_atom": -142}, {"order": "spins opposed in all of the Fe1–Fe1 pairs at 3.81 Å, all of the Fe2–Fe2 pairs at 3.82 Å, none at 3.85 Å, all of the Fe1–Fe2 pairs at 3.87 Å and none of the Fe2–Gd pairs at 3.10 Å", "energy_meV_per_magnetic_atom": -141}, {"order": "Fe opposed to Gd (spins opposed in none of the Fe1–Fe1 pairs at 3.81 Å, none of the Fe2–Fe2 pairs at 3.82 Å, none at 3.85 Å, none of the Fe1–Fe2 pairs at 3.87 Å and all of the Fe2–Gd pairs at 3.10 Å)", "energy_meV_per_magnetic_atom": -6.2}, {"order": "parallel spins", "energy_meV_per_magnetic_atom": 0}]}, "structure": {"cell": {"a": 5.3, "b": 7.642, "c": 5.607, "beta": 89.97}, "sites": [["Gd", "1a", 0.0004, 0, 0.0009], ["Y", "1a", 0.4636, 0, 0.4986], ["Y", "1b", 0.5011, 0.5, 0.6341], ["Y", "1b", 0.964, 0.5, 0.1358], ["Fe", "2c", 0.4824, 0.2512, 0.0666], ["Fe", "2c", 0.9831, 0.2509, 0.5672], ["O", "1a", 0.5875, 0, 0.1066], ["O", "1a", 0.8705, 0, 0.6022], ["O", "1b", 0.0953, 0.5, 0.5263], ["O", "1b", 0.3695, 0.5, 0.0246], ["O", "2c", 0.1784, 0.1951, 0.2652], ["O", "2c", 0.2912, 0.1937, 0.761], ["O", "2c", 0.6777, 0.3087, 0.3694], ["O", "2c", 0.7895, 0.3083, 0.8706]], "relaxed_in": "r²SCAN+U (U = 2.5 eV on Fe)", "starting_structure": "a calculated one from the Materials Project"}, "ground_state": {"method": "r²SCAN+U", "program": "dft", "energy_above_hull_meV_per_atom": 1}, "notes_on_the_results": {"notes": ["By their coarse meshes of k-points, the list's energies can be several meV off.", "The magnetic order is undecided, since most of the net moment is that of Gd spins, alone or in chains or layers, on which the other spins' couplings largely cancel, and no order was obtained that differs only in that these alternate. The values are for the one that ends lowest. Fe spins are opposed in all of the Fe1–Fe1 pairs at 3.80 Å and in all of the Fe2–Fe2 pairs at 3.81 Å. The pairs of Fe spins that O bridges at over 140° are Fe–O–Fe at 3.81 Å (143°) and 3.85 Å (144 to 146°), all opposed.", "This is the lowest state found from 39 collinear starts. The list's distances and energies, per Gd or Fe atom, are from rougher runs with fewer k-points, on the structure relaxed from parallel spins. With the two compared states relaxed and with the full k-points, this state lies 168 meV per Gd or Fe atom below parallel spins. The list leaves out further states, from −141 up."]}}